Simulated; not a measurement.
{"formula": "EuSbO4", "space_group": "P2_1/c", "property": "phonon spectrum", "method": {"name": "harmonic phonons by finite displacements in r²SCAN", "program": "The DFT code for the forces and phonopy 4.13 for the interpolation, with our own scripts for the force constants and sums", "known_error": "In our tests of r²SCAN on magnetic insulators, mostly with a U, the highest optical frequency at Γ, without any longitudinal shift, was typically 1% from the measured one and at worst 35% (17 crystals), and the entropy, which lacks the spins' part, up to 22% too low (4)."}, "notes": ["The force constants are from frozen waves at 8 distinct wavevectors, on a superlattice that is at least 10 Å across.", "The LO–TO splitting is from Born charges and ε∞ found by perturbation theory with PBEsol+U, on the crystal as relaxed in PBEsol+U, with a U of 8.8 eV on Eu, so the longitudinal modes and the highest frequency are less sure than the rest.", "The optical frequencies at Γ are without the shift of the longitudinal modes.", "The sums over the modes are given whether or not the crystal survives to each temperature, and leave out anharmonicity, thermal expansion and the spins' part.", "An instability between the calculated wavevectors could be missed, as could a weak one to a uniform strain.", "The Debye temperature is that of a Debye spectrum with the same mean frequency, and can lie far from the usual one, which rests on the sound waves.", "The dispersion's lines are in the reciprocal axes of the conventional cell, and run from Γ up to the wave that doubles the primitive cell. A point with * is interpolated, which is least sure for the lowest branches, and can make a real mode imaginary. At ζ = 0 the longitudinal modes have their shift for that direction.", "Wavevectors q are in the reciprocal axes of the conventional cell.", "The values leave out spin–orbit coupling.", "The remaining notes are on the crystal's structure and ground state.", "r²SCAN puts Eu's filled 4f levels too high, which narrows the gap of a compound of divalent Eu or closes it, and its volume can be 5% too small. It also binds trivalent Eu too weakly, by about 0.6 eV for each Eu atom beyond its usual error, in our test against measurement.", "Beside the open 4f shell of trivalent Ce, Eu or Yb, the gap in r²SCAN usually opens at the 4f levels, and was 4 to 8 times too narrow in our tests on five oxides.", "r²SCAN can choose the wrong magnetic order, or give one to a crystal that really has none."], "caution": "The crystal's structure or ground state is in some doubt; see the notes after the results.", "values": {"has_imaginary_modes": false, "highest_frequency_cm-1": 772, "optical_frequencies_at_gamma_cm-1": [75, 91, 94, 104, 114, 127, 133, 139, 141, 149, 150, 154, 157, 173, 174, 179, 189, 192, 209, 213, 225, 227, 228, 231, 264, 268, 276, 279, 290, 291, 306, 310, 311, 318, 333, 346, 357, 363, 364, 378, 382, 404, 408, 418, 430, 431, 436, 458, 464, 464, 481, 492, 516, 535, 545, 551, 557, 596, 602, 662, 671, 672, 684, 685, 697, 701, 744, 761, 766], "highest_longitudinal_frequency_at_gamma_cm-1": 771, "frequencies_at_zone_boundary_cm-1": {"q = (1/2, 0, 0)": [34, 53, 70, 77, 100, 101, 108, 110, 124, 128, 136, 138, 145, 147, 156, 158, 161, 181, 182, 193, 198, 217, 220, 222, 227, 227, 228, 268, 273, 278, 281, 287, 290, 300, 303, 311, 338, 339, 345, 353, 355, 361, 380, 384, 410, 424, 426, 426, 436, 456, 459, 475, 485, 485, 502, 514, 536, 545, 551, 574, 579, 618, 667, 673, 686, 688, 688, 700, 701, 760, 767, 772], "q = (0, 0, 1/2)": [58, 58, 79, 79, 90, 90, 116, 116, 126, 126, 132, 132, 162, 162, 164, 164, 176, 176, 186, 186, 190, 190, 207, 207, 234, 234, 247, 247, 266, 266, 282, 282, 290, 290, 322, 322, 333, 333, 349, 349, 373, 373, 393, 393, 422, 422, 427, 427, 433, 433, 452, 452, 479, 479, 533, 533, 541, 541, 553, 553, 620, 620, 645, 645, 680, 680, 682, 682, 759, 759, 762, 762], "q = (1/2, 0, 1/2)": [68, 68, 91, 91, 99, 99, 103, 103, 123, 123, 136, 136, 150, 150, 168, 168, 182, 182, 184, 184, 196, 196, 207, 207, 230, 230, 245, 245, 273, 273, 280, 280, 288, 288, 327, 327, 329, 329, 344, 344, 375, 375, 389, 389, 404, 404, 427, 427, 439, 439, 468, 468, 482, 482, 520, 520, 528, 528, 574, 574, 623, 623, 630, 630, 684, 684, 686, 686, 753, 753, 765, 765], "q = (0, 1/2, 0)": [77, 77, 94, 94, 102, 102, 113, 113, 115, 115, 123, 123, 141, 141, 165, 165, 176, 176, 187, 187, 209, 209, 219, 219, 225, 225, 232, 232, 272, 272, 302, 302, 312, 312, 321, 321, 333, 333, 347, 347, 366, 366, 401, 401, 413, 413, 426, 426, 445, 445, 457, 457, 489, 489, 515, 515, 548, 548, 559, 559, 620, 620, 651, 651, 672, 672, 696, 696, 734, 734, 764, 764], "q = (1/2, 1/2, 0)": [80, 80, 92, 92, 106, 106, 111, 111, 116, 116, 120, 120, 147, 147, 168, 168, 177, 177, 184, 184, 207, 207, 222, 222, 230, 230, 245, 245, 268, 268, 303, 303, 306, 306, 313, 313, 327, 327, 355, 355, 362, 362, 399, 399, 417, 417, 424, 424, 442, 442, 461, 461, 502, 502, 512, 512, 535, 535, 557, 557, 629, 629, 654, 654, 666, 666, 696, 696, 733, 733, 764, 764], "q = (0, 1/2, 1/2)": [83, 83, 88, 88, 102, 102, 116, 116, 125, 125, 132, 132, 155, 155, 165, 165, 181, 181, 196, 196, 203, 203, 210, 210, 214, 214, 241, 241, 268, 268, 298, 298, 318, 318, 322, 322, 333, 333, 338, 338, 380, 380, 396, 396, 404, 404, 425, 425, 446, 446, 448, 448, 496, 496, 507, 507, 562, 562, 563, 563, 624, 624, 634, 634, 674, 674, 675, 675, 756, 756, 760, 760], "q = (1/2, 1/2, 1/2)": [84, 84, 92, 92, 101, 101, 113, 113, 133, 133, 141, 141, 157, 157, 162, 162, 182, 182, 192, 192, 204, 204, 204, 204, 229, 229, 247, 247, 263, 263, 298, 298, 310, 310, 319, 319, 334, 334, 337, 337, 378, 378, 386, 386, 410, 410, 418, 418, 446, 446, 461, 461, 499, 499, 510, 510, 554, 554, 568, 568, 625, 625, 627, 627, 676, 676, 677, 677, 758, 758, 758, 758]}, "dispersion_cm-1": {"(ζ, 0, 0)": {"ζ = 0": [0, 0, 0, 75, 91, 94, 104, 114, 132, 133, 139, 141, 149, 154, 157, 173, 174, 178, 179, 189, 192, 209, 213, 225, 227, 228, 231, 264, 275, 276, 279, 290, 293, 310, 311, 316, 318, 333, 346, 357, 363, 364, 378, 382, 404, 418, 423, 430, 436, 458, 464, 464, 481, 482, 500, 516, 535, 551, 557, 592, 596, 602, 671, 672, 684, 685, 689, 701, 701, 761, 764, 766], "ζ = 1/4*": [21, 31, 62, 78, 85, 93, 105, 114, 131, 132, 135, 137, 148, 157, 158, 163, 166, 180, 184, 186, 193, 216, 218, 223, 226, 228, 230, 265, 276, 277, 279, 289, 289, 305, 307, 314, 325, 338, 345, 356, 360, 362, 379, 383, 408, 419, 424, 429, 436, 458, 459, 474, 477, 484, 501, 525, 532, 536, 569, 578, 585, 612, 670, 672, 685, 686, 689, 700, 701, 760, 766, 768], "ζ = 1/2": [34, 53, 70, 77, 100, 101, 108, 110, 124, 128, 136, 138, 145, 147, 156, 158, 161, 181, 182, 193, 198, 217, 220, 222, 227, 227, 228, 268, 273, 278, 281, 287, 290, 300, 303, 311, 338, 339, 345, 353, 355, 361, 380, 384, 410, 424, 426, 426, 436, 456, 459, 475, 485, 485, 502, 514, 536, 545, 551, 574, 579, 618, 667, 673, 686, 688, 688, 700, 701, 760, 767, 772]}, "(0, ζ, 0)": {"ζ = 0": [0, 0, 0, 75, 92, 94, 104, 114, 127, 133, 139, 141, 149, 150, 157, 165, 173, 178, 182, 189, 192, 211, 213, 225, 227, 228, 231, 264, 268, 276, 290, 291, 294, 306, 311, 317, 318, 333, 346, 357, 363, 364, 382, 387, 408, 415, 418, 430, 431, 457, 458, 464, 481, 492, 516, 535, 542, 545, 551, 562, 596, 622, 662, 671, 672, 685, 697, 701, 724, 744, 766, 771], "ζ = 1/4*": [40, 55, 82, 85, 95, 101, 106, 113, 120, 125, 128, 137, 145, 146, 157, 161, 175, 178, 189, 189, 195, 207, 217, 222, 223, 229, 235, 252, 262, 281, 293, 294, 305, 313, 317, 322, 325, 326, 348, 352, 362, 367, 388, 400, 406, 417, 425, 426, 436, 451, 459, 461, 473, 498, 519, 522, 539, 547, 557, 565, 600, 624, 658, 664, 671, 679, 696, 697, 730, 739, 765, 768], "ζ = 1/2": [77, 77, 94, 94, 102, 102, 113, 113, 115, 115, 123, 123, 141, 141, 165, 165, 176, 176, 187, 187, 209, 209, 219, 219, 225, 225, 232, 232, 272, 272, 302, 302, 312, 312, 321, 321, 333, 333, 347, 347, 366, 366, 401, 401, 413, 413, 426, 426, 445, 445, 457, 457, 489, 489, 515, 515, 548, 548, 559, 559, 620, 620, 651, 651, 672, 672, 696, 696, 734, 734, 764, 764]}, "(0, 0, ζ)": {"ζ = 0": [0, 0, 0, 75, 91, 94, 104, 114, 132, 133, 139, 141, 149, 150, 154, 157, 173, 174, 179, 189, 192, 209, 213, 225, 227, 231, 233, 264, 271, 276, 279, 290, 291, 310, 311, 312, 318, 333, 357, 363, 364, 378, 382, 404, 404, 418, 430, 431, 434, 436, 458, 464, 464, 481, 516, 535, 545, 551, 556, 557, 596, 602, 671, 672, 674, 684, 685, 701, 742, 752, 761, 766], "ζ = 1/4*": [32, 40, 69, 74, 88, 97, 107, 115, 116, 129, 135, 152, 156, 156, 160, 165, 168, 170, 178, 181, 191, 210, 213, 218, 224, 230, 240, 260, 269, 272, 280, 285, 286, 303, 312, 321, 321, 335, 355, 358, 367, 376, 383, 403, 411, 420, 428, 429, 434, 435, 455, 456, 472, 481, 520, 536, 544, 547, 553, 556, 598, 616, 651, 674, 675, 680, 683, 689, 750, 756, 761, 765], "ζ = 1/2": [58, 58, 79, 79, 90, 90, 116, 116, 126, 126, 132, 132, 162, 162, 164, 164, 176, 176, 186, 186, 190, 190, 207, 207, 234, 234, 247, 247, 266, 266, 282, 282, 290, 290, 322, 322, 333, 333, 349, 349, 373, 373, 393, 393, 422, 422, 427, 427, 433, 433, 452, 452, 479, 479, 533, 533, 541, 541, 553, 553, 620, 620, 645, 645, 680, 680, 682, 682, 759, 759, 762, 762]}}, "density_of_states": {"bin_width_cm-1": 40, "percent_of_modes": [0, 3, 9, 9, 9, 8, 5, 7, 7, 5, 7, 5, 4, 5, 2, 3, 5, 3, 3, 3]}, "mean_frequency_cm-1": 355, "mean_frequency_by_element_cm-1": {"Eu": 138, "Sb": 240, "O": 439}, "debye_temperature_of_the_mean_frequency_K": 682, "widest_gap_cm-1": 0, "zero_point_energy_meV_per_atom": 66.1, "vibrational_free_energy_meV_per_atom": {"50 K": 66, "100 K": 64, "200 K": 55, "298 K": 39, "600 K": -48, "1000 K": -219}, "vibrational_entropy_J_per_K_mol_atoms": {"50 K": 1.2, "100 K": 4.8, "200 K": 12.8, "298 K": 19.7, "600 K": 34.7, "1000 K": 46.8}, "isochoric_heat_capacity_J_per_K_mol_atoms": {"50 K": 2.9, "100 K": 7.9, "200 K": 15.2, "298 K": 19.1, "600 K": 23.1, "1000 K": 24.2}, "isochoric_specific_heat_at_298_K_J_per_g_K": 0.339, "mean_on_site_force_constant_N_per_m": {"Eu": 214, "Sb": 546, "O": 212}, "rms_displacement_along_one_axis_at_298_K_Å": {"Eu": 0.067, "Sb": 0.054, "O": 0.08}, "rms_displacement_along_one_axis_at_0_K_Å": {"Eu": 0.031, "Sb": 0.028, "O": 0.055}, "rms_displacement_by_axis_at_298_K_Å": {"Eu": {"a": 0.077, "b": 0.062, "c": 0.06}, "Sb": {"a": 0.056, "b": 0.054, "c": 0.052}, "O": {"a": 0.084, "b": 0.079, "c": 0.077}}}, "structure": {"cell": {"a": 7.652, "b": 5.416, "c": 7.578, "beta": 99.72}, "sites": [["Eu", "4e", 0.1444, 0.228, 0.3958], ["Sb", "4e", 0.3371, 0.7316, 0.1959], ["O", "4e", 0.12, 0.519, 0.1708], ["O", "4e", 0.1683, 0.5006, 0.6274], ["O", "4e", 0.331, 0.6334, 0.9418], ["O", "4e", 0.4393, 0.0878, 0.8036]], "relaxed_in": "r²SCAN", "starting_structure": "a calculated one from the Materials Project"}, "ground_state": {"method": "r²SCAN", "program": "dft", "energy_above_hull_meV_per_atom": 0, "magnetic_order": "ferromagnetic", "kind_of_order_is_decided_in_this_method": false}, "notes_on_the_results": {"notes": ["The zone's boundary is listed only where a wave doubles the cell. The softest mode there has 45% of its kinetic energy on Eu, 36% on Sb and 20% on O. O moves furthest.", "The spectrum has no gap wider than 6 cm⁻¹.", "The forces are those of its calculated ferromagnetic order at 0 K.", "The remaining notes are on the crystal's structure and ground state.", "Its Eu has a moment of about 6 μB, which marks it as trivalent, or nearly so. The real trivalent ion has no moment in its ground state, since its orbital moment, which is left out here, cancels its spin. r²SCAN also puts its one empty majority-spin 4f level at or just above the Fermi level, which closes any real gap or makes it far too narrow.", "The magnetic order is undecided, since the lowest states are too close to rank with confidence."]}, "run_times": {"this_property": ["r²SCAN single point, 163 runs (spin-polarised): from 33 s (24 atoms, 192 k-points) to 8.8 min (48 atoms, 96 k-points) on 16 vCPUs, summing to 6.7 h.", "PBEsol+U single point, 4 runs (24 atoms, spin-polarised): from 11 s (18 k-points, light settings) to 31 s (32 k-points) on 4 vCPUs, summing to 75 s.", "PBEsol+U single point (24 atoms, 120 k-points, spin-polarised): 26 s on 16 vCPUs (AMD EPYC).", "PBEsol+U search for the lowest filling of the orbitals, 2 runs (24 atoms, 12 k-points, spin-polarised, light settings): 42 s to 3.2 min each on 4 vCPUs.", "PBEsol+U relaxation (24 atoms, 32 k-points, spin-polarised, 6 steps): 21 s on 16 vCPUs (Intel Xeon).", "PBEsol+U single point with band energies, 2 runs (24 atoms, 120 k-points, spin-polarised): 20 s (bands at 16 k-points) and 32 s (bands at 93 k-points) on 16 vCPUs (AMD EPYC).", "PBEsol+U DFPT permittivity and Born charges with their ground state (24 atoms, 54 k-points, 96-point k-mesh for the field's response in a reduced basis, spin-polarised): 6.2 min on 16 vCPUs (AMD EPYC).", "phonopy, phonon spectrum and thermal properties from given force constants (24 atoms): 6 s on 4 vCPUs (AMD EPYC).", "phonopy, phonon density of states from given force constants (24 atoms): 3 s on 4 vCPUs (AMD EPYC).", "phonopy, phonon dispersion from given force constants (24 atoms): 2 s on 4 vCPUs (AMD EPYC).", "Together these used 110 vCPU-hours."]}}